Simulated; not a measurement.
{"formula": "Hf6MoSb2", "space_group": "P-62m", "property": "electric field gradients and quadrupole couplings", "method": {"name": "r²SCAN", "program": "dft", "known_error": "In our tests on 74 crystals, 83 quadrupole couplings of various elements lay typically 10% from the measured ones, and within 25% four times in five, though small ones can be far off."}, "notes": ["The gradients are for atoms at rest. Vzz is the tensor's principal value of largest size. A coupling is the size of eQVzz/h, for the isotope's tabulated quadrupole moment Q (Stone, IAEA, INDC(NDS)-0833, 2021). A site's number counts its element's sites in the structure's order.", "Spin–orbit coupling is left out, which can move the gradients at and beside Hf and Sb. In our tests it moved some heavy elements' by next to nothing, and Bi's in Bi₂Se₃ by over half."], "caution": "Some of these results are doubtful; see the notes after them.", "values": {"sites": {"Hf1": {"Vzz_1e21_V_per_m2": 14.4, "asymmetry": 0.91, "isotope": "177Hf", "quadrupole_coupling_size_MHz": 1177, "highest_NQR_line_MHz": 230}, "Hf2": {"Vzz_1e21_V_per_m2": -4.51, "asymmetry": 0.08, "isotope": "177Hf", "quadrupole_coupling_size_MHz": 368, "highest_NQR_line_MHz": 78.7}, "Mo": {"Vzz_1e21_V_per_m2": 5.03, "asymmetry": 0.0, "isotope": "95Mo", "quadrupole_coupling_size_MHz": 2.68, "highest_NQR_line_MHz": 0.803}, "Sb": {"Vzz_1e21_V_per_m2": -1.43, "asymmetry": 0.0, "Vzz_axis": "along c", "isotope": "121Sb", "quadrupole_coupling_size_MHz": 18.7, "highest_NQR_line_MHz": 5.62}}}, "structure": {"cell": {"a": 7.777, "c": 3.663}, "sites": [["Hf", "3f", 0.3979, 0, 0], ["Hf", "3g", 0.7506, 0, 0.5], ["Mo", "1a", 0, 0, 0], ["Sb", "2d", "1/3", "2/3", 0.5]], "relaxed_in": "r²SCAN", "starting_structure": "a calculated one from the Open Quantum Materials Database"}, "ground_state": {"method": "r²SCAN", "program": "dft", "energy_above_hull_meV_per_atom": 43, "magnetic_order": "none"}, "notes_on_the_results": {"notes": ["By Löwdin's projections, Sb's p orbital along the axis of Vzz holds 1.23 electrons, and the two across it 1.24 each on average. These counts move charge from anions to cations, so they compare only between sites with like neighbours, and to about 0.03 electron. In our tests an imbalance of under 0.2 electron followed the gradient poorly.", "At Hf1, Hf2 and Mo, a coarser mesh of k-points may change the gradient by up to a quarter, or by 0.04 × 10²¹ V/m² where it is small.", "Where the asymmetry is near 1, Vzz's sign and axis say little."]}, "run_times": {"this_property": ["r²SCAN single point with electric field gradients (9 atoms, 2,662 k-points): 65 s on 16 vCPUs (Intel Xeon).", "r²SCAN single point with electric field gradients (9 atoms, 1,088 k-points): 1.7 min on 4 vCPUs (Intel Xeon).", "r²SCAN single point (9 atoms, 686 k-points): 80 s on 4 vCPUs (Intel Xeon).", "Together these used 30 vCPU-minutes."]}}